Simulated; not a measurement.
{"material": "amorphous SiO₂/largely crystalline HfO₂ with an oxide layer of 50% Ca and 50% Zr", "family": "dipole layers between amorphous silica and largely crystalline hafnia", "design": {"dopant": "Zr", "codopant": "Ca", "share": 50}, "added_cations_1e14_per_cm2": {"Ca": 3.63, "Zr": 3.63}, "method": "Learned potentials made this structure. NEP89 quenched the two films, and PET-MAD relaxed them, and then, with every mass set to 25 u, melted the middle of the stack at 5000 K, held it at 3200 K for 4.5 ps, cooled it to 1400 K in 9 ps and then to 100 K, and relaxed it. r²SCAN at 500 eV (PAW, Γ point, dipole correction) then relaxed it for up to 12 steps, towards 0.12 eV/Å. Atoms tagged 0 stayed where the potentials put them, and those tagged 2 moved as one body. The undoped stacks' and crystalline oxides' values were calculated beforehand in the DFT code, with the same PAW files. A threshold shift is the vacuum step of a blank, which is the same stack with a layer of HfO₂, less this stack's.", "check_against_measurements": "This method missed its check: for six elements, differences between mean shifts were 0.32 V off, where 0.25 was allowed and predicting no change gives 0.44. That supports a large change's direction, and not its size. The other quantities are unchecked. No measured shift was compared for Ca. No measured shift was compared for Zr.", "limits": "There is no silicon channel, gate metal or fixed charge, and the layer was put at the interface by hand. The potentials have no explicit long-range electrostatics. PET-MAD's energies favour large dipoles more than r²SCAN's do, so it probably exaggerates differences between layers. The slab's free faces can set its gap. The melt's height is fixed by an assumed volume for each oxide, which the added thickness mostly repeats.", "note": "This is one small glass. Its step scatters from glass to glass by 0.6 to 1.2 V, depending on the layer, so only the mean of many is a prediction. A state's shares are as the DFT code divides it among the atoms, and another division would give other shares.", "zero_of_the_shifts": "The blank only adds HfO₂ to HfO₂, which should shift nothing, yet its vacuum step lies 0.26 ± 0.05 V from that of the stack with no layer, for an unknown cause. So the zero of these shifts is unsure by about that much, and those from the blank were mostly more negative than the measured ones.", "threshold_shift_of_all_cells_V": {"mean": -0.482, "standard_error": 0.075, "cells": 127, "mean_from_the_stack_with_no_layer": -0.213}, "r2SCAN": {"vacuum_step_hafnia_less_silica_eV": -0.256, "slab_gap_eV": 4.211, "highest_filled_state_shares": {"Si": 0.01, "O": 0.94, "Hf": 0.05, "Zr": 0.01, "Ca": 0.0}, "lowest_empty_state_shares": {"Si": 0.2, "O": 0.63, "Hf": 0.1, "Zr": 0.01, "Ca": 0.05}, "threshold_shift_V": -0.985, "largest_force_left_eV_per_angstrom": 0.061, "dopants": {"Ca": {"effective_coordination_number": 5.19, "oxygen_bond_angstrom": 2.409, "share_of_its_oxygens_on_Si": 0.94, "share_of_its_oxygens_on_Hf": 0.17}, "Zr": {"effective_coordination_number": 5.93, "oxygen_bond_angstrom": 2.112, "share_of_its_oxygens_on_Si": 0.27, "share_of_its_oxygens_on_Hf": 0.77}}, "Si_O_Si_bridges": 39, "oxygens_on_one_Si": 18, "O_O_bonds": 0}, "structure_from_the_learned_potentials": {"cell_angstrom": [10.5, 10.5, 29.0], "elements": "Si Si O O O O Si Si O Si Si Si O O Si O O O O O Si Si Si O Si Si O O Si Si O Si O O O O O Si Si O O O O O O O O O O O Si O Si O O O Si O O O Si O O O O O O O O Si Si O O O O O Hf Hf Hf O O O Hf O O O O O Hf O Hf O Hf O O O O Hf O O Hf O Hf Hf Hf O O Hf Hf O Hf O O O O O Hf O O O O O Hf Hf Hf O Hf O Hf O O O O O O Hf O O O O O Hf O Hf Zr O Zr Ca O O O O Ca Zr O Ca O O Zr Ca O O O O", "tags": "11101110100010000010101010011111000100001110011001001010010111100110010111211111121212222121212112221222111211222212111221212112221111222222112111111111111111111111", "positions_angstrom": [[0.802, 3.248, 11.481], [8.151, 1.076, 9.306], [1.966, 5.709, 9.608], [2.651, 1.291, 7.263], [9.168, 0.647, 10.463], [1.867, 9.909, 16.286], [7.097, 9.787, 13.23], [8.625, 1.405, 6.153], [2.018, 10.039, 13.555], [2.862, 2.906, 7.193], [1.826, 6.92, 8.546], [10.411, 3.842, 6.104], [0.2, 8.023, 14.623], [6.499, 3.457, 7.427], [7.624, 4.631, 7.471], [4.256, 3.054, 6.272], [7.015, 5.874, 6.647], [8.949, 10.359, 5.731], [4.504, 7.898, 10.491], [7.37, 8.236, 5.605], [0.731, 0.595, 16.414], [3.783, 0.12, 7.3], [2.118, 4.122, 9.726], [3.461, 9.398, 6.269], [5.994, 7.816, 11.182], [7.291, 8.768, 8.811], [8.755, 1.414, 7.796], [6.227, 6.505, 12.153], [7.162, 5.302, 12.873], [6.968, 4.015, 10.177], [9.911, 0.217, 15.581], [2.219, 5.769, 14.613], [2.096, 7.242, 5.4], [6.136, 8.044, 7.921], [7.091, 1.838, 5.667], [7.651, 4.211, 11.73], [9.135, 4.276, 7.016], [0.604, 6.722, 5.887], [6.324, 7.329, 6.458], [3.176, 3.6, 8.652], [10.463, 4.5, 12.094], [0.543, 0.442, 18.026], [6.506, 0.757, 13.337], [7.843, 4.937, 9.034], [9.776, 2.42, 5.521], [7.265, 7.913, 10.187], [1.89, 8.241, 9.525], [1.421, 3.504, 6.686], [3.222, 7.095, 7.723], [5.451, 4.386, 10.45], [3.409, 7.758, 6.245], [8.639, 8.682, 7.852], [5.666, 8.302, 15.527], [4.869, 7.239, 5.736], [2.942, 9.974, 11.189], [10.0, 7.893, 5.622], [8.78, 8.806, 6.204], [0.439, 1.918, 12.216], [7.026, 10.352, 9.059], [6.159, 4.658, 13.968], [9.854, 4.765, 13.558], [2.471, 6.795, 13.406], [0.688, 3.33, 9.824], [5.224, 0.85, 7.076], [3.758, 9.966, 8.761], [6.029, 1.019, 18.184], [2.433, 3.787, 11.348], [0.204, 5.249, 5.267], [0.657, 6.54, 7.505], [3.307, 9.015, 9.989], [5.748, 2.313, 6.555], [7.366, 2.413, 9.931], [3.661, 9.613, 19.903], [3.694, 2.868, 19.361], [7.849, 2.538, 23.728], [5.865, 6.704, 15.957], [4.949, 4.519, 19.512], [10.257, 4.073, 19.563], [4.879, 7.816, 19.625], [3.829, 4.819, 17.546], [8.718, 9.799, 13.143], [2.6, 6.043, 23.722], [10.056, 7.718, 19.628], [10.291, 2.541, 23.671], [8.464, 0.816, 18.106], [7.851, 6.037, 23.723], [2.593, 9.542, 23.725], [10.245, 7.794, 21.714], [8.996, 7.79, 23.301], [1.164, 4.357, 17.747], [6.409, 9.538, 22.2], [6.118, 2.719, 20.071], [8.997, 0.787, 23.303], [8.789, 2.534, 20.028], [7.522, 4.285, 21.911], [9.066, 5.556, 16.242], [0.901, 7.822, 18.165], [3.743, 0.79, 23.301], [4.995, 0.788, 21.716], [7.524, 0.786, 21.915], [5.062, 4.591, 15.831], [4.996, 7.788, 21.714], [3.743, 7.791, 23.298], [3.746, 4.29, 23.302], [9.874, 0.708, 19.635], [4.34, 8.658, 14.649], [9.185, 3.429, 17.8], [1.16, 6.043, 22.195], [9.145, 8.95, 15.123], [3.494, 7.923, 18.045], [6.409, 6.037, 22.2], [7.523, 7.79, 21.913], [4.995, 4.289, 21.718], [10.247, 0.79, 21.715], [0.881, 9.563, 20.106], [10.292, 6.042, 23.668], [10.205, 3.959, 16.23], [8.448, 8.281, 16.911], [0.845, 2.488, 20.001], [2.273, 7.794, 21.906], [2.274, 0.793, 21.909], [3.2, 0.851, 18.075], [6.408, 2.536, 22.201], [7.164, 9.67, 18.201], [1.157, 9.543, 22.195], [6.128, 9.655, 20.015], [4.638, 0.932, 19.6], [10.287, 9.543, 23.67], [1.16, 2.542, 22.197], [2.598, 2.542, 23.726], [6.999, 8.668, 14.487], [8.943, 6.086, 19.079], [6.46, 4.372, 17.706], [4.409, 2.765, 16.182], [5.034, 9.538, 23.668], [8.996, 4.287, 23.298], [5.04, 2.538, 23.674], [5.042, 6.042, 23.674], [7.845, 9.539, 23.733], [2.274, 4.292, 21.911], [3.619, 6.071, 19.761], [7.43, 2.511, 18.521], [10.246, 4.288, 21.712], [2.909, 2.782, 17.468], [7.691, 6.316, 17.499], [1.194, 2.164, 16.223], [2.221, 9.539, 18.472], [0.64, 10.262, 11.723], [2.236, 6.556, 16.022], [8.615, 5.841, 13.431], [0.887, 5.911, 19.996], [6.064, 9.132, 12.123], [4.165, 10.494, 13.006], [2.267, 6.226, 18.199], [3.441, 4.704, 14.55], [4.148, 5.145, 12.175], [6.485, 7.7, 18.44], [0.704, 5.061, 14.519], [2.183, 8.559, 14.707], [8.486, 1.849, 12.448], [5.887, 9.42, 16.642], [9.349, 3.441, 14.358], [6.139, 6.001, 20.149], [8.857, 9.328, 19.573]]}, "structure_after_r2SCAN": {"cell_angstrom": [10.5, 10.5, 29.0], "elements": "Si Si O O O O Si Si O Si Si Si O O Si O O O O O Si Si Si O Si Si O O Si Si O Si O O O O O Si Si O O O O O O O O O O O Si O Si O O O Si O O O Si O O O O O O O O Si Si O O O O O Hf Hf Hf O O O Hf O O O O O Hf O Hf O Hf O O O O Hf O O Hf O Hf Hf Hf O O Hf Hf O Hf O O O O O Hf O O O O O Hf Hf Hf O Hf O Hf O O O O O O Hf O O O O O Hf O Hf Zr O Zr Ca O O O O Ca Zr O Ca O O Zr Ca O O O O", "tags": "11101110100010000010101010011111000100001110011001001010010111100110010111211111121212222121212112221222111211222212111221212112221111222222112111111111111111111111", "positions_angstrom": [[0.689, 3.445, 11.422], [8.097, 1.136, 9.303], [2.062, 5.74, 9.633], [2.651, 1.291, 7.263], [9.143, 0.77, 10.431], [1.632, 10.641, 16.075], [6.944, 10.151, 13.021], [8.625, 1.405, 6.153], [1.952, 10.683, 13.415], [2.862, 2.906, 7.193], [1.826, 6.92, 8.546], [10.411, 3.842, 6.104], [0.065, 8.715, 14.434], [6.499, 3.457, 7.427], [7.624, 4.631, 7.471], [4.256, 3.054, 6.272], [7.015, 5.874, 6.647], [8.949, 10.359, 5.731], [4.377, 7.969, 10.503], [7.37, 8.236, 5.605], [0.48, 1.32, 16.177], [3.783, 0.12, 7.3], [2.115, 4.131, 9.704], [3.461, 9.398, 6.269], [5.9, 7.994, 11.145], [7.291, 8.768, 8.811], [8.755, 1.414, 7.796], [6.036, 6.699, 12.132], [7.069, 5.564, 12.816], [6.871, 4.098, 10.152], [9.67, 0.879, 15.342], [2.084, 6.442, 14.329], [2.096, 7.242, 5.4], [6.136, 8.044, 7.921], [7.091, 1.838, 5.667], [7.474, 4.367, 11.725], [9.135, 4.276, 7.016], [0.604, 6.722, 5.887], [6.324, 7.329, 6.458], [3.176, 3.6, 8.652], [10.43, 4.812, 11.871], [0.282, 1.159, 17.786], [6.325, 1.109, 13.091], [7.843, 4.937, 9.034], [9.776, 2.42, 5.521], [7.213, 7.942, 10.195], [1.817, 8.261, 9.469], [1.421, 3.504, 6.686], [3.222, 7.095, 7.723], [5.358, 4.544, 10.325], [3.409, 7.758, 6.245], [8.639, 8.682, 7.852], [5.498, 8.909, 15.339], [4.869, 7.239, 5.736], [2.745, 10.089, 11.099], [10.0, 7.893, 5.622], [8.78, 8.806, 6.204], [0.206, 2.195, 12.207], [7.026, 10.352, 9.059], [6.227, 5.017, 14.068], [9.796, 5.233, 13.288], [2.238, 7.515, 13.154], [0.649, 3.429, 9.752], [5.224, 0.85, 7.076], [3.758, 9.966, 8.761], [5.779, 1.741, 17.946], [2.368, 3.838, 11.332], [0.204, 5.249, 5.267], [0.657, 6.54, 7.505], [3.178, 9.082, 9.979], [5.748, 2.313, 6.555], [7.27, 2.479, 9.92], [3.404, 10.333, 19.669], [3.431, 3.587, 19.17], [7.578, 3.29, 23.482], [5.636, 7.333, 15.816], [4.677, 5.244, 19.295], [9.99, 4.838, 19.34], [4.615, 8.559, 19.38], [3.577, 5.517, 17.36], [8.564, 10.243, 12.984], [2.328, 6.795, 23.476], [9.808, 8.477, 19.369], [10.02, 3.293, 23.425], [8.226, 1.566, 17.866], [7.58, 6.789, 23.477], [2.321, 10.294, 23.48], [9.974, 8.546, 21.468], [8.724, 8.542, 23.055], [0.904, 5.114, 17.53], [6.138, 10.29, 21.955], [5.856, 3.451, 19.832], [8.725, 1.539, 23.057], [8.528, 3.285, 19.796], [7.251, 5.037, 21.665], [8.82, 6.339, 15.995], [0.659, 8.555, 17.902], [3.472, 1.541, 23.055], [4.724, 1.54, 21.47], [7.253, 1.538, 21.669], [4.876, 5.211, 15.663], [4.724, 8.539, 21.468], [3.472, 8.543, 23.052], [3.474, 5.042, 23.057], [9.624, 1.465, 19.397], [4.199, 9.247, 14.428], [8.913, 4.197, 17.569], [0.888, 6.795, 21.949], [8.985, 9.54, 14.998], [3.257, 8.665, 17.772], [6.138, 6.789, 21.954], [7.252, 8.541, 21.667], [4.724, 5.04, 21.472], [9.975, 1.541, 21.469], [0.621, 10.298, 19.86], [10.021, 6.794, 23.422], [9.958, 4.755, 16.044], [8.29, 8.962, 16.808], [0.584, 3.24, 19.736], [2.002, 8.546, 21.661], [2.003, 1.544, 21.664], [2.936, 1.585, 17.871], [6.137, 3.287, 21.955], [6.94, 10.408, 17.985], [0.885, 10.295, 21.95], [5.868, 10.398, 19.771], [4.387, 1.661, 19.362], [10.016, 10.295, 23.424], [0.889, 3.294, 21.952], [2.327, 3.294, 23.481], [6.866, 9.108, 14.317], [8.703, 6.8, 18.886], [6.213, 5.064, 17.476], [4.085, 3.454, 15.994], [4.763, 10.29, 23.422], [8.725, 5.039, 23.052], [4.769, 3.29, 23.429], [4.77, 6.794, 23.428], [7.573, 10.29, 23.488], [2.003, 5.043, 21.665], [3.359, 6.826, 19.534], [7.175, 3.242, 18.294], [9.975, 5.04, 21.467], [2.611, 3.512, 17.297], [7.425, 7.01, 17.337], [0.94, 2.885, 16.014], [1.966, 10.279, 18.243], [0.436, 10.48, 11.735], [2.071, 7.185, 15.765], [8.54, 6.262, 13.061], [0.637, 6.675, 19.753], [5.98, 9.404, 11.92], [4.03, 10.981, 12.728], [2.037, 6.964, 17.967], [3.366, 5.443, 14.213], [3.896, 5.639, 11.807], [6.245, 8.442, 18.216], [0.584, 5.679, 14.246], [2.058, 9.226, 14.598], [8.382, 2.166, 12.479], [5.759, 10.112, 16.356], [9.243, 4.013, 14.2], [5.889, 6.722, 19.882], [8.603, 10.085, 19.36]]}, "run_times": ["melt and quench of 2 cells with the learned potential PET-MAD, 64 runs (164 atoms): 1,963 to 5,732 s each on 4 vCPUs (AMD EPYC, Intel Xeon).", "r²SCAN relaxation, 127 runs (164 atoms): 104 to 916 s each on 16 vCPUs (AMD EPYC, Intel Xeon).", "HSE06 single point, 4 runs (164 atoms): 477 to 692 s each on 16 vCPUs (AMD EPYC, Intel Xeon)."]}